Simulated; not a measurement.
{"formula": "NpB6", "space_group": "Pm-3m", "property": "electric field gradients and quadrupole couplings", "method": {"name": "r²SCAN", "program": "dft", "known_error": "In our tests on 74 crystals, none a known magnet or with a U, 83 quadrupole couplings lay typically 10% from the measured ones, but small ones can be far off, and in four salts with nearly degenerate d orbitals Fe's Mössbauer splittings were mostly 1.6 to 3 times too large."}, "notes": ["The gradients are for atoms at rest. Vzz is the tensor's principal value of largest size. A coupling is the size of eQVzz/h, for the isotope's tabulated quadrupole moment Q (Stone, IAEA, INDC(NDS)-0833, 2021).", "Spin–orbit coupling is left out, which can move the gradients at and beside Np. In our tests it moved some heavy elements' by next to nothing, and Bi's in Bi₂Se₃ by over half.", "The remaining notes are on the crystal's structure and ground state.", "A partly filled 5f shell has several states in r²SCAN, and a calculation can end in one that is up to 0.1 eV per atom above the lowest, with another gap and another ranking of the magnetic orders. In our tests, r²SCAN's volumes for metals with moments on uranium, plutonium or americium ran from 6% too small to 15% too large.", "The ground state's moments on neptunium are the spins alone, without the orbital moments that spin–orbit coupling brings. The real moments on neptunium, and their order, may be quite different, and in many such metals they vanish.", "DFT can miss strong correlation in the 5f bands of neptunium, so the real states at the Fermi level may be quite different.", "r²SCAN can give a metal moments that are too large, or that the real one lacks, and can choose the wrong order."], "caution": "The crystal's structure or ground state is in some doubt; see the notes after the results.", "values": {"sites": {"Np": {"Vzz_1e21_V_per_m2": null}, "B": {"Vzz_1e21_V_per_m2": -1.13, "asymmetry": 0.03, "Vzz_axis": "along ⟨100⟩ (towards a neighbouring B)", "isotope": "11B", "quadrupole_coupling_size_MHz": 1.11, "highest_NQR_line_MHz": 0.555}}}, "structure": {"cell": {"a": 4.104}, "sites": [["Np", "1a", 0, 0, 0], ["B", "6f", 0.1987, 0.5, 0.5]], "relaxed_in": "r²SCAN", "starting_structure": "a calculated one from the Materials Project"}, "ground_state": {"method": "r²SCAN", "program": "dft", "energy_above_hull_meV_per_atom": 0, "magnetic_order": "antiferromagnetic", "kind_of_order_is_decided_in_this_method": false}, "notes_on_the_results": {"notes": ["In 10²¹ V/m², Vzz comes out as +2.39 (asymmetry 0.00) at Np. That isn't given as a value, since the f shell may be partly filled, and this calculation can't be relied on for which of its orbitals are filled.", "Among the atoms of B, Vzz lies along 3 different directions.", "By Löwdin's projections, B's p orbital along the axis of Vzz holds 0.92 electrons, and the two across it 0.78 each on average. These counts move charge from anions to cations, so they compare only between sites with like neighbours, and to about 0.03 electron. In our tests an imbalance of under 0.2 electron followed the gradient poorly.", "The gradients are those of the magnetic state, whose order, uneven filling of the orbitals or slight distortion can give a site a gradient or an asymmetry that the structure's symmetry forbids. Where it makes a site's atoms differ, the largest is given. Vzz runs from −1.13 to −1.09 at B. An NQR line leaves out the hyperfine field of that order, which would split it.", "The remaining notes are on the crystal's structure and ground state.", "Its orders lie further apart than couplings of spins could put them, mostly by their fillings of the 5f orbitals, so the order is in doubt."]}, "run_times": {"this_property": ["r²SCAN single point with electric field gradients, 2 runs (14 atoms, spin-polarised): 11 s (648 k-points) and 17 s (1,352 k-points) on 16 vCPUs (AMD EPYC).", "r²SCAN single point (14 atoms, 648 k-points, spin-polarised): 11 s on 16 vCPUs (AMD EPYC).", "Together these used 10 vCPU-minutes."]}}